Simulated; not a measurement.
{"series": "Loss of NH2 from Ga(NH2)Z2 as a radical, in the gas", "what_changes": "the ligand Z, which stays", "about": "These values are gathered from the members' own records, and the series may have further members that aren't given here. A pair of members is compared in the methods that have both. The methods disagree on it if two put it in opposite orders, each by more than any stated margin, and it's otherwise too close to tell if one is within that margin. Signs are counted likewise. A percentage is null where the mean size is within the margin. Agreement between methods doesn't show that they're right.", "quantities": [{"quantity": "the reaction's enthalpy at 298 K, in kJ/mol", "methods_and_checks": ["Single points, in Gaussian bases, on PBE0-D3(BJ) structures, with shared vibrational and spin–orbit terms. CCSD(T) is in a triple-zeta basis, with MP2's correction to quadruple zeta. A member may never have been made. The check that follows covers only the members that are marked as within it. On 36 measured main-group bond enthalpies (nearly all to H, halogens or alkyls, and none of them to Ga or In), ωB97M-V is off by a mean of 10 kJ/mol (3.1%), and passes the marks that were set beforehand."], "members": [{"member": "GaH2(NH2) (Z = H)", "ωB97M-V": 391.5, "PBE0-D3(BJ)": 381.1, "r²SCAN-D4": 375.4, "ωB97M(2)": 400.1, "CCSD(T)": 397.3}, {"member": "GaMe2(NH2) (Z = Me)", "ωB97M-V": 390.3, "PBE0-D3(BJ)": 378.4, "r²SCAN-D4": 371.2, "ωB97M(2)": 397.8, "CCSD(T)": 395.8}, {"member": "GaCl2(NH2) (Z = Cl)", "ωB97M-V": 361.0, "PBE0-D3(BJ)": 349.3, "r²SCAN-D4": 341.0, "ωB97M(2)": 369.9, "CCSD(T)": 369.1}, {"member": "Ga(NH2)3 (Z = NH2, amido)", "ωB97M-V": 374.0, "PBE0-D3(BJ)": 361.3, "r²SCAN-D4": 349.3, "ωB97M(2)": 379.3, "CCSD(T)": 378.9}, {"member": "Ga(NH2)(NMe2)2 (Z = NMe2, dimethylamido)", "ωB97M-V": 370.2, "PBE0-D3(BJ)": 355.6, "r²SCAN-D4": 340.6, "ωB97M(2)": 374.5, "CCSD(T)": 373.3}], "agreement": {"margin": 4.0, "all methods": {"on_each_member's_sign": {"agree": 5, "disagree": 0}, "on_each_pair's_order": {"agree": 7, "disagree": 0, "too_close_to_tell": 3}}, "PBE0-D3(BJ) against ωB97M-V": {"on_each_member's_sign": {"agree": 5, "disagree": 0}, "on_each_pair's_order": {"agree": 8, "disagree": 0, "too_close_to_tell": 2}, "mean_difference": -12.3, "mean_absolute_difference_as_percent_of_the_mean_size": 3.2, "mean_absolute_difference_in_changes_between_members_as_percent_of_their_mean_size": 11.6}, "r²SCAN-D4 against ωB97M-V": {"on_each_member's_sign": {"agree": 5, "disagree": 0}, "on_each_pair's_order": {"agree": 7, "disagree": 0, "too_close_to_tell": 3}, "mean_difference": -21.9, "mean_absolute_difference_as_percent_of_the_mean_size": 5.8, "mean_absolute_difference_in_changes_between_members_as_percent_of_their_mean_size": 40.2}, "ωB97M(2) against ωB97M-V": {"on_each_member's_sign": {"agree": 5, "disagree": 0}, "on_each_pair's_order": {"agree": 8, "disagree": 0, "too_close_to_tell": 2}, "mean_difference": 6.92, "mean_absolute_difference_as_percent_of_the_mean_size": 1.8, "mean_absolute_difference_in_changes_between_members_as_percent_of_their_mean_size": 15.4}, "CCSD(T) against ωB97M-V": {"on_each_member's_sign": {"agree": 5, "disagree": 0}, "on_each_pair's_order": {"agree": 8, "disagree": 0, "too_close_to_tell": 2}, "mean_difference": 5.48, "mean_absolute_difference_as_percent_of_the_mean_size": 1.5, "mean_absolute_difference_in_changes_between_members_as_percent_of_their_mean_size": 13.4}}}, {"quantity": "the length of the bond that breaks, in Å", "methods_and_checks": ["Relaxed in PBE0-D3(BJ), in the DFT code. On 33 measured gas-phase bond lengths, PBE0-D3(BJ) is off by a mean of 0.009 Å (0.5%), and passes the marks that were set beforehand."], "members": [{"member": "GaH2(NH2) (Z = H)", "PBE0-D3(BJ)": 1.804}, {"member": "GaMe2(NH2) (Z = Me)", "PBE0-D3(BJ)": 1.816}, {"member": "GaCl2(NH2) (Z = Cl)", "PBE0-D3(BJ)": 1.783}, {"member": "Ga(NH2)3 (Z = NH2, amido)", "PBE0-D3(BJ)": 1.816}, {"member": "Ga(NH2)(NMe2)2 (Z = NMe2, dimethylamido)", "PBE0-D3(BJ)": 1.819}]}]}